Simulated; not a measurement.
{"formula": "UB4", "space_group": "P4/mbm", "property": "relaxed structure and ground state", "method": {"name": "MS2", "program": "VASP 6.6.1", "in_general": "The crystal is relaxed with density functional theory in VASP, a plane-wave PAW code, using MS2, a meta-GGA functional, with spin. DFT starts from a learned potential's guess (PET-MAD or PET-OMat) where that lies near the starting structure, and from the starting structure too where the guess goes far. A few collinear magnetic orders are tried wherever a moment survives, and the relaxation keeps the starting symmetry unless such an order lowers it. All this is at 0 K, for perfectly ordered crystals, without zero-point energy, spin–orbit coupling, a Hubbard U or long-range dispersion forces. VASP gives the energies, forces and stresses, and our own optimiser moves the atoms and the cell, with the stress corrected for the finite cutoff. In our tests, runs on one structure settled in states up to 0.17 eV per atom apart, and volumes were up to 8% too small.", "caveats": ["The moments on uranium are the spins alone, without the orbital moment, which opposes the spin and is usually as large or larger. The real moments on uranium, and their order, may be quite different, and in many such metals they vanish.", "Spin–orbit coupling, which is left out, splits the 5f bands of uranium, and DFT can miss strong correlation in them, so the real states at the Fermi level may be quite different.", "In our tests on magnetic metals, MS2's runs in VASP on one structure settled in states up to 0.17 eV per atom apart."]}, "notes": ["The moments on uranium are the spins alone, without the orbital moment, which opposes the spin and is usually as large or larger. The real moments on uranium, and their order, may be quite different, and in many such metals they vanish.", "Uranium has no stable isotope, so this crystal is radioactive."], "caution": "Some of these results are doubtful; see the notes after them.", "values": {"volume_Å3_per_atom": 9.59, "density_g_per_cm3": 9.74, "formation_energy_eV_per_atom": -0.406, "band_gap_eV": 0.0, "magnetic_order": "antiferromagnetic", "net_spin_moment_μB_per_formula_unit": 0.0, "largest_atomic_spin_moment_μB": 1.12}, "structure": {"cell": {"a": 6.979, "c": 3.939}, "sites": [["U", "4g", 0.1891, 0.6891, 0], ["B", "4e", 0, 0, 0.1995], ["B", "4h", 0.4131, 0.9131, 0.5], ["B", "8j", 0.0382, 0.1791, 0.5]], "relaxed_in": "MS2", "starting_structure": "a measured one from the Crystallography Open Database", "before_relaxation": {"space_group": "P4/mbm", "cell": {"a": 7.08, "c": 3.978}, "sites": [["U", "4g", 0.19, 0.69, 0], ["B", "4e", 0, 0, 0.213], ["B", "4h", 0.414, 0.914, 0.5], ["B", "8j", 0.042, 0.174, 0.5]]}}, "measured": ["Measured at an unlisted temperature: a = 7.080 Å and c = 3.978 Å (Blum and Bertaut, Acta Crystallographica, 1954; COD 1008113). The relaxed volume is 3.8% smaller. In the measured cell, the relaxed fractional coordinates put every atom within 0.06 Å of its measured place."], "notes_on_the_results": {"notes": ["Relaxed UB₄: space group P4/mbm, 20 atoms in the primitive cell, 9.59 Å³ per atom, 9.74 g/cm³", "Neighbours: U has 18 B at 2.66 to 2.96 Å and 5 U (4 at 3.59 and 1 at 3.73 Å). B1 has 5 B (1 at 1.57 and 4 at 1.74 Å) and 4 U at 2.66 Å. B2 has 3 B (2 at 1.67 and 1 at 1.72 Å) and 6 U (4 at 2.85 and 2 at 2.96 Å). B3 has 5 B (1 at 1.67, 2 at 1.74 and 2 at 1.81 Å) and 4 U (2 at 2.69 and 2 at 2.74 Å).", "Formation energy: −0.406 eV per atom, from α-U (space group Cmcm) and α-rhombohedral B (space group R-3m).", "Magnetism: antiferromagnetic, with no net moment. Spins are opposed in half of the U–U pairs at 3.59 Å and in none at 3.73 Å. The spins form alternating (110) layers, 1.2 to 1.9 Å apart. The moments within atomic spheres, whose radii are about 0.4 of each atom's shortest bond and so grow with it, are U ±1.12 and ±0.93 μB.", "This is the lowest state found from 12 collinear starts. On the structure relaxed from parallel spins, rougher runs with fewer k-points give the states these energies in meV per U, by the share of U–U pairs that are opposed: this order (half at 3.59 Å, none at 3.74 Å and none at 3.95 Å), −22; half at 3.59 Å, all at 3.74 Å and none at 3.95 Å, −14.1; none at 3.59 Å, none at 3.74 Å and all at 3.95 Å, −14.0; half at 3.59 Å, all at 3.74 Å and all at 3.95 Å, −11.8; all at 3.59 Å, none at 3.74 Å and all at 3.95 Å (0.7 μB on U), −4.4; parallel, 0. With each relaxed and with the full k-points, this state lies 22 meV per U below parallel spins. The list leaves out further states, from −10.2 up.", "The fillings of the 5f orbitals in these states weren't compared, so some of the difference between them may not be a coupling of the spins. A test from parallel spins can end in the filling that they have here, and so can't rule that out.", "This order shifts atoms by up to 0.01 Å, which is averaged out in the structure above.", "Band gap (MS2): none, so it is a metal. The density of states at the Fermi level, averaged over about 0.1 eV, is 0.57 per eV per atom. Spin–orbit coupling, which is left out, splits the 5f bands of uranium, and DFT can miss strong correlation in them, so the real states at the Fermi level may be quite different."]}, "run_times": {"this_calculation": ["VASP, MS2 single point, 8 runs (light settings): from 2.6 min (20 atoms, 24 k-points, spin-polarised) to 26 min (40 atoms, 64 k-points, spin-polarised) on 4 vCPUs (AMD EPYC), summing to 94 min.", "VASP, MS2 single point, 8 runs (spin-polarised): from 8.7 min (40 atoms, 64 k-points, light settings) to 33 min (40 atoms, 112 k-points) on 16 vCPUs, summing to 2.0 h.", "The learned potential PET-OMat, finite-difference Hessian to precondition DFT's relaxation, 3 runs: from 10 s (20 atoms) to 14 s (40 atoms) on 4 vCPUs, summing to 35 s.", "VASP, MS2 relaxation, 3 runs (spin-polarised): from 26 min (20 atoms, 108 k-points, 3 steps) to 2.2 h (40 atoms, 72 k-points, 4 steps) on 16 vCPUs, summing to 3.5 h.", "VASP, MS2 single point with band energies (40 atoms, 112 k-points, bands at 81 k-points, spin-polarised): 73 min on 16 vCPUs (Intel Xeon).", "Together these used 113 vCPU-hours."]}}